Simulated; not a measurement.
{"formula": "Hf2InN", "space_group": "P6_3/mmc", "property": "relaxed structure and formation energy", "method": {"name": "r²SCAN", "program": "dft", "known_error": "On compounds other than oxides and halides in our tests, it missed measured formation enthalpies by 0.06 eV per atom and volumes by 1.6% on average. Its competing phases and elements may have used any of our builds. Put on one zero, their energies agreed within 0.13 meV per atom in nine of ten, but about one magnetic run in fifty ended in another state."}, "notes": ["A learned potential took the relaxation's first steps, and DFT finished it. No distortion of lower symmetry was looked for, except any that an order of spins or orbitals brings, so the crystal may be unstable against one.", "The values with spin–orbit coupling rest on a further run, with no atom moved. All the others leave it out.", "The hull is built from a list of measured and predicted phases of these elements, in the same method. Most of those were relaxed by a learned potential and then loosely by DFT, which in a few left the potential's cell as it was.", "In our tests the cohesive energies of 22 transition metals missed by 0.4 eV per atom on average, and a compound carries its elements' errors in proportion.", "The states at the Fermi level are averaged over about 0.1 eV.", "The formation energy is relative to hcp Hf, tetragonal In and N₂ molecules.", "Our list of phases has no other structure of this formula, so none was compared."], "structure": {"cell": {"a": 3.232, "c": 14.799}, "sites": [["Hf", "4f", "1/3", "2/3", 0.5845], ["In", "2c", "1/3", "2/3", 0.25], ["N", "2a", 0, 0, 0]], "relaxed_in": "r²SCAN", "before_relaxation": {"source": "a calculated one, made by putting other elements into a structure from the Materials Project or the Crystallography Open Database and relaxing it with the learned potential PET-OMat", "space_group": "P6_3/mmc", "cell": {"a": 3.244, "c": 14.883}, "sites": [["Hf", "4f", "1/3", "2/3", 0.5843], ["In", "2c", "1/3", "2/3", 0.25], ["N", "2a", 0, 0, 0]]}}, "values": {"formation_energy_eV_per_atom": -1.136, "energy_above_hull_meV_per_atom": 0, "cohesive_energy_eV_per_atom": 6.11, "band_gap_eV": 0.0, "states_at_fermi_level_per_eV_per_atom": 0.36, "unenhanced_sommerfeld_coefficient_mJ_per_K2_per_mol_of_atoms": 0.85, "density_g_per_cm3": 12.05, "volume_Å3_per_atom": 16.74, "magnetic_order": "none", "formation_energy_with_spin_orbit_eV_per_atom": -1.139, "band_gap_with_spin_orbit_eV": 0.0, "states_at_fermi_level_with_spin_orbit_per_eV_per_atom": 0.36, "dimensions_of_bonding": 3, "is_polar": false, "nearest_neighbours_Å": {"Hf–N": 2.25, "Hf–In": 3.08}, "neighbours": {"Hf": "3 N at 2.25 Å, 3 In at 3.08 Å and 9 Hf (3 at 3.12 and 6 at 3.23 Å)", "In": "6 Hf at 3.08 Å and 6 In at 3.23 Å [anticuboctahedron]", "N": "6 Hf at 2.25 Å [NHf₆ octahedron]"}, "lowest_mixture_of_other_formulas": [{"formula": "InHf4N3", "space_group": "P6_3/mmc", "share_of_atoms": 0.476, "formation_energy_eV_per_atom": -1.521, "structure_is_from": "OQMD"}, {"formula": "Hf3InN", "space_group": "Cmcm", "share_of_atoms": 0.357, "formation_energy_eV_per_atom": -0.962, "structure_is_by_analogy": true}, {"formula": "Hf2In5", "space_group": "P4/mbm", "share_of_atoms": 0.167, "formation_energy_eV_per_atom": -0.251, "structure_is_from": "the Materials Project"}], "energy_above_that_mixture_meV_per_atom": -27}, "notes_on_the_results": {"notes": ["Through its 3 N, Hf shares edges with 3 Hf, and corners with 9 Hf (Hf–N–Hf 92 to 180°). That count leaves out In.", "The relaxed crystal is itself among the listed phases, one built by analogy with a form of Zr₂InN.", "No lower state came from starting with parallel spins."]}, "run_times": {"relaxation_and_ground_state": ["The learned potential PET-MAD, first guess at the structure, which DFT may not use (8 atoms): 9 s on 4 vCPUs (Intel Xeon).", "r²SCAN single point, 5 runs (8 atoms): from 4 s (363 k-points, light settings) to 21 s (98 k-points, spin-polarised) on 4 vCPUs, summing to 56 s.", "r²SCAN relaxation (8 atoms, 432 k-points, 5 steps): 12 s on 4 vCPUs (Intel Xeon 6975P-C).", "r²SCAN single point with band energies (8 atoms, 432 k-points, bands at 150 k-points): 35 s on 4 vCPUs (Intel Xeon Platinum 8259CL).", "r²SCAN single point with density of states (8 atoms, 162 k-points, 1,296-point k-mesh for the density of states): 13 s on 4 vCPUs (Intel Xeon 6975P-C).", "r²SCAN+SOC single point with density of states (8 atoms, 162 k-points, 1,296-point k-mesh for the density of states): 3 s on one H100 GPU.", "Together these used 8.3 vCPU-minutes and 3 s of an H100."]}}